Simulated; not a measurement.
{"formula": "CsTlAg2Br4", "space_group": "I222", "property": "band gap", "method": {"name": "HSE06, without phonons or spin–orbit coupling, but for the values that name the coupling", "program": "dft", "known_error": "In our tests on 80 compounds of Cu or Ag, HSE06 missed the measured gap by 0.35 eV on average, and was usually too narrow."}, "notes": ["HSE06's band edges were sought on its k-mesh, at points where the ground state's bands lie at or near their edges, and where its own levels pointed to a narrower gap. So a place that symmetry doesn't fix is usually taken from those bands, and is only rough.", "The change that spin–orbit coupling makes to the gap is from HSE06 made self-consistent with it.", "In our tests on five halides of Tl or Pb, HSE06's gap with the coupling was 0.4 to 1.0 eV narrower than the measured one.", "Coordinates of k are in the reciprocal axes of the conventional cell."], "values": {"band_gap_eV": 3.08, "gap_type": "indirect", "valence_top_at": "zone-boundary point k = (0, 0, 1)", "conduction_bottom_at": "Γ", "least_direct_gap_eV": 3.79, "least_direct_gap_at": "near k = (0, 0, 0.33)", "band_gap_with_spin_orbit_eV": 3.06, "least_direct_gap_with_spin_orbit_eV": 3.42}, "structure": {"cell": {"a": 7.915, "b": 8.186, "c": 8.263}, "sites": [["Cs", "2a", 0, 0, 0], ["Tl", "2c", 0, 0, 0.5], ["Ag", "4j", 0, 0.5, 0.1818], ["Br", "8k", 0.2282, 0.291, 0.7805]], "relaxed_in": "r²SCAN+rVV10", "starting_structure": "a calculated one from the Alexandria database"}, "ground_state": {"method": "r²SCAN+rVV10", "program": "dft", "energy_above_hull_meV_per_atom": 66, "band_gap_eV": 2.32, "band_gap_with_spin_orbit_eV": 2.3, "magnetic_order": "none"}, "run_times": {"this_property": ["HSE06 single point with band energies, 2 runs (8 atoms, bands at 1 k-point): 14 s (16 k-points) and 36 s (32 k-points) on 16 vCPUs (Intel Xeon).", "HSE06+SOC single point with band energies (8 atoms, 16 k-points, bands at 1 k-point): 83 s on 16 vCPUs (Intel Xeon).", "Together these used 35 vCPU-minutes."]}}